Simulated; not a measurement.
{"formula": "MgZnSe2", "space_group": "P-4m2", "property": "orbital make-up of the electronic states", "method": {"name": "r²SCAN+rVV10, with Löwdin's projections of the states", "program": "our DFT code", "known_error": "In our tests on 61 crystals, our DFT code and VASP agreed within 0.05 eV on a centre and 1 point on a share nine times in ten, but another choice of orbitals often changes a share by 10 to 60% of itself, and typically moves a centre by 0.1 eV, or by 0.3 for an early metal's d and 0.7 for a metal's p."}, "notes": ["Our DFT code projects the states on free atoms' orbitals, made orthogonal by Löwdin's method, and our own script averages over energy, so counts and shares are approximate.", "A shell's centre is the mean energy of the middle 80% of its filled states, over all its element's atoms, and its marks are the means around their 10% and 90% points. Its count includes its share of the bonds, so a formally empty shell has one too.", "In our tests against measurement (in arXiv:1505.05245 and arXiv:2007.11150), r²SCAN put the d states of Zn and Cd 1.6 to 3.2 eV too high.", "Energies are from the valence-band top, and states are counted down to −17 eV. A shell may have gaps between its marks, so its centre is a mean and needn't be a level. Weight in a distant band can pull a mark far out, and the centre too.", "The shares of the highest filled and the lowest empty state are means over any states that are degenerate with them. Those within 0.3 eV can differ, since a flatter band nearby can outweigh that state.", "These states are calculated without spin–orbit coupling, which would split Se 4p.", "The remaining notes are on the crystal's structure and ground state.", "The gap in r²SCAN+rVV10 is typically 20 to 30% too narrow, by our tests."], "caution": "Some of these results are doubtful; see the notes after them.", "structure": {"cell": {"a": 4.08, "c": 5.817}, "sites": [["Mg", "1a", 0, 0, 0], ["Zn", "1c", 0.5, 0.5, 0.5], ["Se", "2g", 0, 0.5, 0.2629]], "relaxed_in": "r²SCAN+rVV10", "starting_structure": "an ordered model of a disordered alloy, made by putting other elements into a structure from the Materials Project or the Crystallography Open Database and relaxing it with the learned potential PET-OMat"}, "values": {"filled_shells": {"Zn 3d": {"electrons_per_atom": 10.0, "centre_eV": -5.97, "lower_mark_eV": -6.1, "upper_mark_eV": -5.6}, "Se 4p": {"electrons_per_atom": 5.3, "centre_eV": -1.87, "lower_mark_eV": -4.1, "upper_mark_eV": -0.6}}, "shares_within_0.3_eV_of_the_valence_band_top_percent": {"Se 4p": 94, "Zn 3d": 4, "the rest": 3}, "shares_within_0.3_eV_of_the_conduction_band_bottom_percent": {"Se 4p": 8, "the rest": 92}, "shares_of_the_highest_filled_state_percent": {"Se 4p": 94, "Zn 3d": 4, "the rest": 2}, "shares_of_the_lowest_empty_state_percent": {"Se 4p": 3, "the rest": 97}}, "ground_state": {"method": "r²SCAN+rVV10", "program": "our DFT code", "energy_above_hull_meV_per_atom": 30, "magnetic_order": "none"}, "notes_on_the_results": {"notes": ["The rest of the states lies in shells that aren't named, such as most elements' outer s, or in no orbital, as between the atoms. At the conduction-band bottom it is so large that the named shells are a poor description. Most metals' empty p shells aren't projected on, so their neighbours' counts and shares take in part of that weight.", "The remaining notes are on the crystal's structure and ground state.", "Another structure of this formula, one from Alexandria in space group Pna2_1, lies 6 meV per atom below the crystal."]}, "run_times": {"this_property": ["Our DFT code, r²SCAN+rVV10 single point with density of states (4 atoms, 180 k-points, 1,960-point k-mesh for the density of states): 21 s on 4 vCPUs (AMD EPYC)."]}}